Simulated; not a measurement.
{"material": "amorphous Al₀.₈Ga₀.₂O₁.₅ on GaN", "family": "amorphous insulators on GaN and silicon carbide", "design": {"channel": "GaN", "host": "Al", "guest": "Ga", "share": 0.2, "nitrogen": 0}, "what": "one cell of amorphous Al₀.₈Ga₀.₂O₁.₅", "formula": "Al40Ga10O75", "method": "Quenched from the melt with the learned potential PET-MAD, which also gave the vibrations, and relaxed with its cell in r²SCAN (our DFT code). The gap with vibrations is from one snapshot, so its difference from the gap at rest is noisy. A gap is at Γ. It passes over one filled level for every 20 anions, and up to as many empty ones that are spread over fewer than ten atoms. Our DFT code is version 0.2.0, and VASP is version 6.6.1, in our patched build r10. PET-MAD gives forces in two ways, as the gradient of its energy and by a quicker direct prediction, which needn't agree with it. This cell was quenched with the gradient, and the glasses in the method's own check against measurements with the direct forces. The optical permittivity is from r²SCAN in VASP.", "check_against_measurements": {"summary": "Barriers for holes were compared with 18 photoemission values from three groups, mostly of simple oxides on GaN. A change of insulator within one group's values was 0.63 eV off, against 1.03 eV for predicting no change, but among the metal oxides alone it was hardly better than predicting no change. Barriers for electrons failed the same check (1.6 eV off, no better than no change), and oxynitrides, the interface's own dipole and the other properties are unchecked.", "properties": {"barrier for holes": {"bar": "missed, with an error in a change of 0.63 eV, where 0.5 was allowed and predicting no change gives 1.03", "least_change_taken_as_resolved": "0.65 eV"}}, "failed": {"barrier for electrons": "an error in a change of 1.63 eV, against a bar of 0.50 and 1.60 for predicting no change"}}, "known_limit": "Against 12 measured cases on GaN and SiC, ten of this method's conduction edges were within about 0.8 eV, as often high as low. MgO's was about 3 eV too low, and that of an oxide of Al and Ti 1.5 eV too high. So a change in the barrier for electrons between insulators was no better than predicting none.", "caveats": ["By our own rule, a cell is partly crystallised if its cations' strongest Bragg peak is over half a perfect crystal's. Glassy ones have 0.15 to 0.4 of it, and some lie between.", "The hybrid's gaps of these glasses can miss those of real films by about 2 eV either way. Silica's is 9.9 eV against a measured 8.9 (Afanas'ev and Stesmans, 2000), and MgO's barriers on GaN are 2.3 eV for holes and 0.1 for electrons, against a measured 1.2 and 2.8 (Supardan and colleagues, 2019)."], "quench_ps": 14.4, "partly_crystallised": false, "density_g_cm3": 3.374, "optical_permittivity_zz": 2.802, "gap_ev": {"r2scan": 3.648, "hse06": 4.798, "dielectric_dependent_pbe0": 6.632, "dielectric_dependent_pbe0_with_vibrations": 6.411}, "cations": {"Al": {"anions_around": 4.475, "median_bond_angstrom": 1.788}, "Ga": {"anions_around": 4.6, "median_bond_angstrom": 1.901}}, "largest_force_left_ev_angstrom": 0.021, "structure_from_learned_potential": {"lattice_angstrom": [[11.434, 0.0, 0.0], [0.0, 11.434, 0.0], [0.0, 0.0, 11.434]], "sites_fractional": [["O", 0.8211, 0.7901, 0.3747], ["O", 0.2093, 0.4307, 0.0447], ["O", 0.1476, 0.3657, 0.2756], ["O", 0.4819, 0.0673, 0.7264], ["Al", 0.9731, 0.8743, 0.8209], ["O", 0.2501, 0.8513, 0.0665], ["Al", 0.437, 0.2068, 0.1079], ["O", 0.1633, 0.1584, 0.3908], ["Al", 0.6253, 0.8264, 0.921], ["O", 0.3188, 0.8133, 0.8037], ["O", 0.1369, 0.3224, 0.6131], ["O", 0.0841, 0.0076, 0.212], ["Al", 0.6269, 0.5454, 0.8467], ["O", 0.7483, 0.5, 0.4508], ["Al", 0.8164, 0.7718, 0.5216], ["O", 0.8386, 0.2915, 0.8837], ["Al", 0.6412, 0.5229, 0.3359], ["Al", 0.0653, 0.6107, 0.8731], ["Al", 0.3718, 0.6447, 0.3086], ["Al", 0.4056, 0.0956, 0.584], ["Ga", 0.8108, 0.0567, 0.8902], ["Ga", 0.0875, 0.3725, 0.9683], ["Al", 0.2357, 0.24, 0.2765], ["Al", 0.129, 0.1719, 0.5517], ["O", 0.182, 0.2695, 0.8637], ["Al", 0.4675, 0.3758, 0.2877], ["Ga", 0.195, 0.9273, 0.9242], ["O", 0.0356, 0.7766, 0.2327], ["Al", 0.1689, 0.5198, 0.2833], ["O", 0.9721, 0.1615, 0.5679], ["O", 0.4354, 0.2068, 0.9538], ["Al", 0.2475, 0.2931, 0.7172], ["O", 0.3392, 0.9368, 0.5942], ["O", 0.8842, 0.113, 0.0224], ["Ga", 0.5368, 0.2006, 0.8339], ["O", 0.1503, 0.768, 0.5865], ["Al", 0.842, 0.3712, 0.4754], ["Al", 0.3917, 0.783, 0.0588], ["O", 0.6706, 0.7276, 0.5695], ["O", 0.5259, 0.2017, 0.5556], ["O", 0.4084, 0.7594, 0.431], ["O", 0.125, 0.0028, 0.5511], ["Al", 0.9177, 0.8739, 0.2996], ["Al", 0.6308, 0.0035, 0.7164], ["O", 0.37, 0.2763, 0.331], ["O", 0.7395, 0.5215, 0.7435], ["O", 0.2414, 0.5902, 0.4059], ["O", 0.9915, 0.7186, 0.7903], ["O", 0.1177, 0.0569, 0.9919], ["O", 0.213, 0.5848, 0.8504], ["O", 0.117, 0.9164, 0.7817], ["Al", 0.6666, 0.1451, 0.5078], ["Ga", 0.1665, 0.8682, 0.201], ["O", 0.7272, 0.282, 0.5397], ["O", 0.5681, 0.4833, 0.5858], ["O", 0.5953, 0.3288, 0.7664], ["O", 0.273, 0.1619, 0.6319], ["O", 0.8703, 0.9335, 0.1672], ["O", 0.4432, 0.7504, 0.2001], ["Ga", 0.9507, 0.006, 0.5745], ["O", 0.6697, 0.1276, 0.3546], ["Al", 0.9878, 0.381, 0.2696], ["Al", 0.5417, 0.0436, 0.3156], ["Ga", 0.5702, 0.7729, 0.4553], ["O", 0.3412, 0.6196, 0.6465], ["Al", 0.2221, 0.6336, 0.5545], ["O", 0.6695, 0.1005, 0.8317], ["O", 0.3683, 0.655, 0.9822], ["Al", 0.0388, 0.4298, 0.5743], ["O", 0.7278, 0.2789, 0.1203], ["O", 0.9728, 0.8811, 0.9791], ["O", 0.2639, 0.604, 0.1927], ["O", 0.0185, 0.5362, 0.2362], ["O", 0.9955, 0.4713, 0.8673], ["O", 0.5811, 0.8725, 0.7772], ["O", 0.3138, 0.0286, 0.8892], ["Ga", 0.8587, 0.4107, 0.7846], ["O", 0.865, 0.6767, 0.0702], ["Al", 0.7267, 0.5695, 0.5917], ["Al", 0.9924, 0.0125, 0.0792], ["Al", 0.1102, 0.0145, 0.377], ["Al", 0.8301, 0.8349, 0.0572], ["O", 0.0947, 0.6457, 0.0232], ["O", 0.6223, 0.6764, 0.3394], ["O", 0.6182, 0.3607, 0.3196], ["Al", 0.5941, 0.3313, 0.6138], ["Al", 0.2416, 0.5769, 0.0292], ["O", 0.8543, 0.3053, 0.3204], ["Al", 0.999, 0.6543, 0.1421], ["O", 0.99, 0.4149, 0.4312], ["O", 0.6828, 0.5291, 0.182], ["Al", 0.3495, 0.9033, 0.4435], ["O", 0.51, 0.0982, 0.1813], ["O", 0.8718, 0.6412, 0.5826], ["O", 0.2275, 0.9055, 0.349], ["Al", 0.5937, 0.781, 0.2318], ["Al", 0.1988, 0.901, 0.6498], ["O", 0.6733, 0.4776, 0.9766], ["Al", 0.0064, 0.7023, 0.6327], ["O", 0.8892, 0.9923, 0.7682], ["O", 0.9782, 0.333, 0.0974], ["Ga", 0.4283, 0.9308, 0.827], ["O", 0.6675, 0.6799, 0.9158], ["O", 0.4343, 0.034, 0.4302], ["Ga", 0.2491, 0.1594, 0.967], ["O", 0.4911, 0.3532, 0.1333], ["Al", 0.7175, 0.6213, 0.0569], ["O", 0.4843, 0.5741, 0.801], ["O", 0.9636, 0.9765, 0.4026], ["O", 0.6792, 0.7735, 0.1092], ["Al", 0.8568, 0.2646, 0.0307], ["O", 0.4882, 0.8703, 0.9788], ["O", 0.9246, 0.8481, 0.6041], ["Al", 0.4389, 0.5037, 0.6706], ["Al", 0.7191, 0.252, 0.2755], ["O", 0.8989, 0.4019, 0.6297], ["O", 0.4684, 0.5232, 0.3256], ["O", 0.6957, 0.016, 0.5811], ["Al", 0.3449, 0.6581, 0.8167], ["O", 0.3696, 0.3745, 0.6962], ["O", 0.2809, 0.1928, 0.1286], ["O", 0.0927, 0.5668, 0.6105], ["O", 0.5873, 0.8957, 0.3341], ["O", 0.7515, 0.909, 0.9466], ["Al", 0.6339, 0.4027, 0.1023]]}, "structure_after_r2scan": {"lattice_angstrom": [[11.181, 0.011, 0.246], [0.011, 11.764, 0.171], [0.246, 0.171, 11.144]], "sites_fractional": [["O", 0.7798, 0.8274, 0.4159], ["O", 0.2214, 0.4338, 0.0396], ["O", 0.1559, 0.3675, 0.2777], ["O", 0.4897, 0.0565, 0.7283], ["Al", 0.9402, 0.8709, 0.8181], ["O", 0.2368, 0.8536, 0.0718], ["Al", 0.4356, 0.2158, 0.1086], ["O", 0.1629, 0.1517, 0.3933], ["Al", 0.636, 0.817, 0.9146], ["O", 0.3232, 0.8062, 0.7772], ["O", 0.1429, 0.3205, 0.6119], ["O", 0.068, 0.001, 0.2246], ["Al", 0.6208, 0.5409, 0.844], ["O", 0.7566, 0.5061, 0.4381], ["Al", 0.7996, 0.782, 0.5624], ["O", 0.8528, 0.2803, 0.8829], ["Al", 0.6422, 0.5284, 0.3288], ["Al", 0.0589, 0.6078, 0.882], ["Al", 0.3736, 0.6487, 0.308], ["Al", 0.4082, 0.0852, 0.5805], ["Ga", 0.8367, 0.1218, 0.8659], ["Ga", 0.1038, 0.3724, 0.964], ["Al", 0.2372, 0.2398, 0.2811], ["Al", 0.1275, 0.1691, 0.5573], ["O", 0.1946, 0.27, 0.8606], ["Al", 0.4659, 0.3844, 0.2835], ["Ga", 0.1604, 0.9329, 0.9348], ["O", 0.0158, 0.7747, 0.2526], ["Al", 0.1714, 0.5176, 0.2882], ["O", 0.9683, 0.1685, 0.5656], ["O", 0.4271, 0.1976, 0.9515], ["Al", 0.2602, 0.2888, 0.7074], ["O", 0.3361, 0.9389, 0.5903], ["O", 0.876, 0.1143, 0.0304], ["Ga", 0.5408, 0.1851, 0.8345], ["O", 0.1414, 0.7651, 0.5897], ["Al", 0.8437, 0.3749, 0.4763], ["Al", 0.3796, 0.7877, 0.0499], ["O", 0.6538, 0.7134, 0.5764], ["O", 0.5278, 0.191, 0.5548], ["O", 0.4226, 0.7626, 0.4237], ["O", 0.1164, 0.0024, 0.566], ["Al", 0.8947, 0.8813, 0.317], ["Al", 0.6458, 0.0015, 0.7271], ["O", 0.3737, 0.2791, 0.3302], ["O", 0.7372, 0.5223, 0.7373], ["O", 0.2394, 0.5941, 0.4068], ["O", 0.9769, 0.7084, 0.8036], ["O", 0.1087, 0.0718, 0.9992], ["O", 0.2091, 0.5829, 0.8474], ["O", 0.1029, 0.8969, 0.7898], ["Al", 0.6776, 0.1497, 0.5109], ["Ga", 0.1528, 0.8657, 0.2143], ["O", 0.721, 0.289, 0.5326], ["O", 0.5735, 0.4796, 0.5786], ["O", 0.6041, 0.31, 0.7644], ["O", 0.2767, 0.1583, 0.631], ["O", 0.8517, 0.9273, 0.1738], ["O", 0.4361, 0.7506, 0.19], ["Ga", 0.9337, 0.0177, 0.5944], ["O", 0.6803, 0.1295, 0.3544], ["Al", 0.9949, 0.3815, 0.268], ["Al", 0.5549, 0.0483, 0.3053], ["Ga", 0.6006, 0.7799, 0.4355], ["O", 0.3391, 0.6145, 0.6393], ["Al", 0.215, 0.6352, 0.5561], ["O", 0.6764, 0.0893, 0.8493], ["O", 0.3635, 0.6648, 0.9722], ["Al", 0.042, 0.4268, 0.578], ["O", 0.7334, 0.2856, 0.1229], ["O", 0.9873, 0.8878, 0.994], ["O", 0.2684, 0.5994, 0.1912], ["O", 0.0204, 0.5339, 0.2382], ["O", 0.9907, 0.4687, 0.8771], ["O", 0.5959, 0.8674, 0.7684], ["O", 0.3005, 0.0131, 0.8858], ["Ga", 0.8521, 0.4167, 0.7924], ["O", 0.8653, 0.679, 0.0767], ["Al", 0.7231, 0.5675, 0.582], ["Al", 0.9816, 0.0156, 0.0903], ["Al", 0.1044, 0.0108, 0.3925], ["Al", 0.8382, 0.8336, 0.0528], ["O", 0.0951, 0.6462, 0.0301], ["O", 0.6332, 0.6817, 0.3142], ["O", 0.6179, 0.3686, 0.3161], ["Al", 0.5732, 0.3267, 0.6118], ["Al", 0.243, 0.5781, 0.0284], ["O", 0.8596, 0.3097, 0.321], ["Al", 0.9967, 0.6574, 0.1547], ["O", 0.9961, 0.4168, 0.4326], ["O", 0.6799, 0.5296, 0.1683], ["Al", 0.3587, 0.9003, 0.4386], ["O", 0.5239, 0.1161, 0.1747], ["O", 0.8698, 0.6502, 0.5781], ["O", 0.2252, 0.9049, 0.356], ["Al", 0.585, 0.7875, 0.2106], ["Al", 0.1966, 0.8912, 0.6588], ["O", 0.6941, 0.467, 0.9604], ["Al", 0.0002, 0.6959, 0.6453], ["O", 0.9113, 0.0228, 0.7716], ["O", 0.9908, 0.3299, 0.0996], ["Ga", 0.4238, 0.9209, 0.8191], ["O", 0.6477, 0.6675, 0.9155], ["O", 0.4442, 0.0302, 0.4246], ["Ga", 0.2543, 0.1498, 0.9655], ["O", 0.4914, 0.3595, 0.1235], ["Al", 0.7217, 0.6236, 0.0475], ["O", 0.4756, 0.5584, 0.7982], ["O", 0.9536, 0.9691, 0.4235], ["O", 0.6774, 0.7843, 0.0841], ["Al", 0.8684, 0.2626, 0.0418], ["O", 0.489, 0.8691, 0.9697], ["O", 0.9041, 0.8523, 0.6482], ["Al", 0.4387, 0.5042, 0.6594], ["Al", 0.7208, 0.2606, 0.2817], ["O", 0.8964, 0.3992, 0.6343], ["O", 0.4702, 0.5276, 0.3242], ["O", 0.7276, 0.032, 0.5938], ["Al", 0.3426, 0.6575, 0.8072], ["O", 0.3908, 0.3641, 0.6675], ["O", 0.2783, 0.1915, 0.1327], ["O", 0.0869, 0.5626, 0.6175], ["O", 0.5885, 0.9015, 0.3054], ["O", 0.7918, 0.8589, 0.9026], ["Al", 0.6405, 0.4036, 0.0947]]}, "run_times": ["r²SCAN and HSE06 on the channel's crystal in our DFT code (4 atoms): 11 s on 16 vCPUs (Intel Xeon).", "melt and quench of the insulator on the channel with PET-MAD, 10 runs (302 atoms): 736 to 3,460 s each on 16 vCPUs (AMD EPYC, Intel Xeon).", "r²SCAN relaxation of the stack in our DFT code, 10 runs (392 atoms): 294 to 611 s each on 16 vCPUs (AMD EPYC, Intel Xeon).", "melt, quench and vibrations of the glass with PET-MAD, on its energy's gradient, 6 runs (125 atoms): 4,374 to 4,922 s each on 4 vCPUs (AMD EPYC).", "r²SCAN relaxation of the glass in our DFT code, 6 runs (125 atoms): 120 to 239 s each on 16 vCPUs (AMD EPYC, Intel Xeon).", "levels of the glass in our DFT code, once with HSE06 and twice with dielectric-dependent PBE0, 6 runs (125 atoms): 197 to 391 s each on 16 vCPUs (AMD EPYC, Intel Xeon)."]}